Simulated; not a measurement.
{"formula": "GaTaO4", "space_group": "C2/m", "property": "Seebeck coefficient against doping and temperature", "of": {"carriers": "holes"}, "method": {"name": "Boltzmann equation at a constant relaxation time, on HSE06's bands with spin–orbit coupling, as our own script fitted them to its levels and r²SCAN's", "program": "The DFT code and BoltzTraP2 26.3.1", "known_error": "In our only tests with gaps over 1 eV in r²SCAN, on three oxides and TiCoSb, whose gaps reach 2.2 eV, it fell short of all 14 measured coefficients, typically by a third."}, "notes": ["BoltzTraP2 interpolated the bands from 464 k-points that symmetry leaves distinct, and misses further points near the edges by about 1 meV.", "Each mass is that of one parabolic band with as many holes and the same conductivity or Seebeck coefficient.", "The values without an axis are for grains of all orientations side by side. In so low a symmetry the axes are the conductivity's principal ones, which are found anew at each doping and temperature.", "While one sign of carrier conducts, the coefficient depends on how the relaxation time changes with energy, and not on its length. The second set of values has scattering in proportion to the density of states, which in doped crystals missed measurements by more, nearly always falling short, and sometimes had the wrong sign.", "Doping only moves the Fermi level in the static crystal's bands, which is crude at 10²¹ per cm³. Phonon drag and polarons are left out, and whether the crystal can be so doped or so heated isn't calculated.", "The remaining notes are on the crystal's structure and ground state.", "In a wide-gap oxide of Ti, V, Nb, Ta, Mo or W, the gap in r²SCAN is typically 0 to 15% below the measured edge of absorption, by our tests."], "caution": "Some of these results are doubtful; see the notes after them.", "values": {"net_doping_per_cm3": [1e+18, 1e+19, 1e+20, 1e+21], "seebeck_coefficient_microvolt_per_K": {"300 K": [745, 547, 348, 152], "600 K": [806, 608, 410, 213], "900 K": [844, 646, 448, 250]}, "seebeck_coefficient_with_scattering_by_density_of_states_microvolt_per_K": {"300 K": [736, 537, 339, 142], "600 K": [792, 594, 395, 197], "900 K": [824, 625, 427, 228]}, "seebeck_coefficient_by_axis_microvolt_per_K": {"best conducting": {"300 K": [745, 547, 348, 151], "600 K": [804, 606, 407, 210], "900 K": [840, 642, 443, 246]}, "second": {"300 K": [757, 559, 360, 167], "600 K": [824, 626, 427, 230], "900 K": [860, 662, 464, 266]}, "third": {"300 K": [729, 530, 332, 139], "600 K": [802, 604, 406, 213], "900 K": [857, 659, 461, 267]}}, "conductivity_over_relaxation_time_1e18_per_ohm_m_s": {"300 K": [0.0084, 0.084, 0.84, 7.9], "600 K": [0.0073, 0.073, 0.72, 7.0], "900 K": [0.0064, 0.064, 0.64, 6.2]}, "conductivity_over_relaxation_time_by_axis_1e18_per_ohm_m_s": {"best conducting": {"300 K": [0.02, 0.2, 2.0, 19], "600 K": [0.017, 0.17, 1.7, 17], "900 K": [0.015, 0.15, 1.5, 15]}, "second": {"300 K": [0.0029, 0.029, 0.29, 2.8], "600 K": [0.0028, 0.028, 0.28, 2.8], "900 K": [0.0027, 0.027, 0.27, 2.7]}, "third": {"300 K": [0.002, 0.02, 0.2, 1.7], "600 K": [0.0016, 0.016, 0.16, 1.5], "900 K": [0.0014, 0.014, 0.14, 1.4]}}, "fermi_level_below_the_valence_band_top_eV": {"300 K": [-0.17, -0.11, -0.05, 0.02], "600 K": [-0.39, -0.27, -0.15, -0.02], "900 K": [-0.62, -0.44, -0.26, -0.07]}, "conductivity_mass_in_electron_masses": {"300 K": [3.3, 3.3, 3.4, 3.6], "600 K": [3.9, 3.9, 3.9, 4.1], "900 K": [4.4, 4.4, 4.4, 4.5]}, "seebeck_mass_in_electron_masses": {"300 K": [7.0, 7.0, 6.9, 6.2], "600 K": [5.6, 5.6, 5.6, 5.4], "900 K": [5.0, 5.0, 5.0, 4.9]}, "highest_power_factor_over_relaxation_time_1e10_W_per_m_K2_s": {"300 K": 19, "600 K": 32, "900 K": 39}, "doping_at_that_power_factor_per_cm3": {"300 K": 7e+20, "600 K": 1e+21, "900 K": 1e+21}, "seebeck_coefficient_at_that_power_factor_microvolt_per_K": {"300 K": 178, "600 K": 213, "900 K": 250}, "gap_of_these_bands_eV": 5.82}, "structure": {"cell": {"a": 12.488, "b": 3.803, "c": 6.599, "beta": 107.87}, "sites": [["Ga", "4i", 0.1964, 0, 0.3129], ["Ta", "4i", 0.1045, 0, 0.7286], ["O", "4i", 0.0548, 0, 0.3678], ["O", "4i", 0.1382, 0, 0.0154], ["O", "4i", 0.2583, 0, 0.6459], ["O", "4i", 0.3632, 0, 0.2989]], "relaxed_in": "r²SCAN", "starting_structure": "a calculated one from the Open Quantum Materials Database"}, "ground_state": {"method": "r²SCAN", "program": "dft", "energy_above_hull_meV_per_atom": 11, "magnetic_order": "none"}, "notes_on_the_results": {"notes": ["The bands are r²SCAN's, corrected by a fit to HSE06's own levels at 43 k-points. Near the edges the fit misses a point that is left out of it by about 2 meV, on average.", "The bands have a gap of 5.82 eV, against a gap of 4.70 eV in r²SCAN with spin–orbit coupling.", "Within 0.3 eV of their top, the valence bands have maxima at the zone-boundary point k = (0.5, 0.5, 0) (one valley), at the zone-boundary point k = (0.5, 0.5, 0) (one valley, 0.06 eV lower), at a point near k = (0.99, 0.42, −0.5) (2 valleys, 0.15 eV lower) and at a point near k = (0.69, 0.44, −0.27) (4 valleys, 0.23 eV lower). Here k is in the reciprocal axes of the conventional cell. Valleys with a barrier of under 15 meV between them count as one.", "The highest power factor is sought among the dopings of 10¹⁷ to 10²¹ per cm³ that give the coefficient the carriers' own sign, and leave the Fermi level within 0.5 eV of the gap. At 600 and 900 K it is still rising at one of those limits.", "The remaining notes are on the crystal's structure and ground state.", "The crystal lies 11 meV per atom above another structure of this formula, one built by analogy with a form of InTaO₄, in space group P2/c."]}, "run_times": {"this_property": ["r²SCAN+SOC single point with band energies, 8 runs (12 atoms, 72 k-points): from 11 s (bands at 15 k-points) to 41 s (bands at 100 k-points) on 16 vCPUs, summing to 2.6 min.", "Gaussian-process model of a hybrid's correction to the bands, 3 runs: 2 to 3 s each on 4 vCPUs (AMD EPYC), summing to 7 s.", "HSE06+SOC single point with band energies, 2 runs (12 atoms, 36 k-points, light settings): 50 s (bands at 18 k-points) and 63 s (bands at 12 k-points) on 16 vCPUs (AMD EPYC).", "BoltzTraP2, band interpolation and Boltzmann transport (12 atoms, 12 bands, 464 irreducible k-points): 8 s on 4 vCPUs (AMD EPYC).", "BoltzTraP2, band interpolation and search for valleys (12 atoms, 12 bands, 464 irreducible k-points): 4 s on 4 vCPUs (AMD EPYC).", "Together these used 74 vCPU-minutes."]}}